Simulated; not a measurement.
{"fragment": "Mo((CH3)3CN)2(N(CH3)2)N", "formula": "MoC10H24N4", "face": "β-Mo₂N(001)", "about": "Part of a network of reactions for the thermal atomic layer deposition of Mo2N on itself. The slab was cut from the crystal at rev-vdW-DF2's lattice (a = 4.244, c = 7.987 Å), and is 10.3 Å thick, with its lowest 67% of atoms held and Mo and N outermost. In rev-vdW-DF2 it had the lowest surface energy of 12 endings with the film's own formula, of 8 low-index faces that aren't polar, each in its smallest cell. In rev-vdW-DF2's tests of this slab with Cl, CO and an adatom, a finer k-mesh than the energies' moved an energy of adsorption by up to 0.03 eV (1.3%), a wider cell (where the site was the same) by 0.01 eV (0.4%), and more held layers by 0.01 eV (0.6%), where the percentages are of those energies' mean size. In rev-vdW-DF2 3.5% of the bulk crystal's phonon modes are imaginary, down to 125i cm⁻¹, so it may distort, though this slab didn't. By that functional's static energies this ending would take up more N wherever the film is stable, so a lone fragment here binds to a face that would probably be partly covered. Vibrations are taken on a rigid slab, so by the reduced mass the stretch of a bond to one of its N, other than H's, can be a quarter or more too low. The film is taken to be this form of the crystal, though it may grow in another, or be amorphous.", "method": "Plane-wave PAW DFT. rev-vdW-DF2 made the structures and vibrations, from starts that learned potentials proposed, and r²SCAN+rVV10, optB88-vdW and RPBE are single points on those structures. optB88-vdW is close kin to rev-vdW-DF2, so their agreement shows little, and RPBE has no dispersion, so it binds large fragments too weakly. A star marks what is adsorbed. Each fragment is alone in its cell on a clean face, where a film that grows is crowded and rough. Energies are electronic, with no zero-point energy unless they say so. The slab is Mo108N54, with its lowest 108 atoms held, in a cell of 1.62 nm² by 27.5 Å, with a dipole correction. Its k-mesh is 2×2 shifted for structures and 2×2 shifted for energies, which are extrapolated from a Gaussian smearing of 0.2 eV. Each energy had a search for lower electronic states. rev-vdW-DF2's also tested for a magnet, and the other methods have spin only where it found one. Free molecules and solids were relaxed in rev-vdW-DF2 too, in cells and meshes of their own, and each method has one cutoff for them and the slab. Atoms count as bonded within 1.22 times the sum of their covalent radii plus 0.1 Å, and hollows of different stacking aren't told apart. Wavenumbers are with the slab held still, so by the reduced mass the stretch of a bond to one of its atoms is too low, by up to about half where that atom is much the lighter.", "search": "The learned potential PET-MAD relaxed 112 starts, which were made by docking it at random sites. It then tried 96 changes to the lowest. Another learned potential relaxed 144 more starts. DFT relaxed 4 of the proposed structures.", "known_errors": ["Against 9 binding energies of H, O and small molecules on Ru, Rh and Ir, derived from measurements, the mean absolute error was 0.33 eV (29% of the mean size) in rev-vdW-DF2, 0.49 (43%) in r²SCAN+rVV10, 0.33 (29%) in optB88-vdW and 0.29 (25%) in RPBE. In rev-vdW-DF2, all of them were too strong. RPBE's error is mostly that of NH₃ and two alkanes, which it binds too weakly or not at all. In rev-vdW-DF2, 7 differences between them of over 0.2 eV (0.61 on average) were 25% off, and 100% had the right sign. So rev-vdW-DF2 missed our pass mark (0.2 eV and 25%, with differences under 50% off and 85% right in sign). Trends between faces are barely tested. No measured case had a halogen, a precursor or a large ligand, or was on Mo or a compound.", "In all 26 whole reactions that were checked against tabulated enthalpies (of metal halides, carbonyls and RuO₄), all four methods put the way from the gaseous precursor to the film too far uphill, by a mean 1.6 to 1.9 eV a molecule (47% to 57% of the mean size). Their spread doesn't show this error, and how it's shared among the steps is unknown.", "A random 75 early fragments were searched again, about three times as hard and from another seed. In rev-vdW-DF2 that found a state over 0.1 eV lower (3% of a mean formation energy) in 6 of them, by at most 0.8 eV. The larger ones among them had had about 50 to 65 starts on PET-MAD, where later ones have 112."], "first_starts_that_became_something_else_on_PET-MAD": {"Mo((CH3)3CN)2(N(CH3)2)* + N*": 11, "Mo((CH3)3CN)(N(CH3)2)N* + (CH3)3CN*": 2, "Mo(CH3C(CH3)2NN)((CH3)3CN)(N(CH3)2)*": 1, "Mo((CH3)3CN)N* + (CH3)3CN* + N(CH3)2*": 1, "others": 1}, "formation_energy_eV": {"reaction": "Mo(solid) + 10 CH4(g) + 4 NH3(g) → Mo((CH3)3CN)2(N(CH3)2)N* + 14 H2(g)", "rev-vdW-DF2": 3.85, "r²SCAN+rVV10": 4.43, "optB88-vdW": 3.33, "RPBE": 9.56, "range": "6.23 eV, 118% of their mean size (1.10 eV without RPBE)", "signs": "agree"}, "in_rev-vdW-DF2": {"bonded": "Mo to 4 Mo; N to 1 Mo (×4)", "bonds_to_the_slab_Å": {"Mo1–Mo(s)": [2.73, 2.74, 2.74, 2.89], "N15–Mo(s)": [1.97], "N29–Mo(s)": [1.97], "N34–Mo(s)": [2.21], "N39–Mo(s)": [1.81]}, "own_bonds_Å": {"C2–C6": 1.54, "C6–C7": 1.54, "C6–C11": 1.54, "Mo1–N15": 2.01, "C6–N15": 1.46, "C16–C20": 1.54, "C20–C21": 1.54, "C20–C25": 1.54, "Mo1–N29": 2.01, "C20–N29": 1.46, "Mo1–N34": 2.27, "C30–N34": 1.46, "N34–C35": 1.46, "Mo1–N39": 1.96}, "bader_charge_e": -1.73, "bader_charges_e": {"Mo1": 1.4, "C2": 0.02, "C6": 0.38, "C7": 0.01, "C11": 0.01, "N15": -1.12, "C16": 0.02, "C20": 0.38, "C21": 0.01, "C25": 0.01, "N29": -1.12, "C30": 0.31, "N34": -1.08, "C35": 0.31, "N39": -1.01}, "work_function_eV": {"clean": 4.16, "with_it": 3.53}, "d_band_centre_of_the_bonded_atoms_when_clean_eV": -0.31, "largest_move_of_a_slab_atom_Å": 0.34, "wavenumbers_cm-1": "64 65 68 72 80 92 125 134 153 166 198 208 217 222 228 234 239 254 270 271 280 282 291 298 326 337 341 345 350 360 366 380 383 420 439 491 499 508 532 541 577 610 703 767 772 872 873 889 891 913 914 915 964 982 985 992 1007 1010 1011 1042 1088 1116 1151 1158 1180 1180 1187 1188 1191 1286 1287 1319 1323 1338 1347 1350 1361 1401 1402 1404 1410 1411 1419 1421 1423 1424 1432 1433 1438 1441 1446 1447 1454 2664 2673 2763 2764 2865 2866 2887 2889 2928 2931 2961 2962 2965 2967 2995 2997 3000 3003 3012 3014 3021 3022 3075 3078", "poses_and_their_eV_above_it_on_the_structures_mesh": [["Mo to 4 Mo; N to 1 Mo (×4)", 0.0], ["Mo to 4 Mo; H to 1 Mo; N to 1 Mo (×4)", 0.13], ["Mo to 4 Mo; N to 1 Mo (×4)", 0.13], ["Mo to 4 Mo; N to 1 Mo (×3); N to 5 Mo", 0.9]], "structure_Å": "Mo1 0.00 0.00 1.73; C2 1.72 -3.52 2.74; H3 2.06 -4.09 3.62; H4 2.46 -2.73 2.51; H5 1.67 -4.25 1.90; C6 0.33 -2.91 2.98; C7 0.36 -2.10 4.29; H8 1.15 -1.34 4.24; H9 0.56 -2.75 5.15; H10 -0.61 -1.60 4.45; C11 -0.70 -4.05 3.10; H12 -0.79 -4.58 2.13; H13 -0.38 -4.78 3.86; H14 -1.70 -3.67 3.38; N15 -0.01 -2.00 1.87; C16 1.73 3.51 2.74; H17 1.68 4.24 1.90; H18 2.46 2.72 2.51; H19 2.08 4.08 3.62; C20 0.33 2.91 2.98; C21 0.36 2.10 4.29; H22 -0.61 1.61 4.45; H23 0.57 2.74 5.15; H24 1.14 1.32 4.24; C25 -0.69 4.05 3.10; H26 -0.77 4.58 2.13; H27 -1.68 3.68 3.38; H28 -0.37 4.78 3.86; N29 -0.01 2.01 1.87; C30 -2.95 1.18 2.46; H31 -3.03 1.13 3.57; H32 -4.00 1.23 2.08; H33 -2.41 2.09 2.19; N34 -2.26 0.00 1.94; C35 -2.95 -1.17 2.47; H36 -4.01 -1.22 2.08; H37 -3.03 -1.12 3.57; H38 -2.42 -2.09 2.19; N39 1.96 0.00 1.80; Mo(s) 2.10 0.00 -0.01; Mo(s) -2.09 0.00 -0.26; Mo(s) 0.03 2.04 -0.10; Mo(s) 0.03 -2.04 -0.10"}, "doubts": ["Some of these results are doubtful; see the notes after them."], "notes_on_the_results": {"doubts": ["It had the program's warning on its electronic state: density in vacuum."]}, "run_times": ["a search for a fragment's poses with the learned potential PET-MAD (201 atoms): 2,074 s on 16 vCPUs (Intel Xeon).", "relaxations with a learned potential, and not DFT (201 atoms): 47 s on one shared H100.", "rev-vdW-DF2 relaxation of a slab, 5 runs (162 to 201 atoms): 446 to 3,199 s each on 16 vCPUs (AMD EPYC, Intel Xeon).", "rev-vdW-DF2 single point on a slab, with a search for lower electronic states, 3 runs (162 to 201 atoms): 73 to 818 s each on 16 vCPUs (AMD EPYC, Intel Xeon).", "r²SCAN+rVV10 single point on a slab, with a search for lower electronic states, 2 runs (162 to 201 atoms): 229 to 1,006 s each on 16 vCPUs (AMD EPYC, Intel Xeon).", "optB88-vdW single point on a slab, with a search for lower electronic states, 2 runs (162 to 201 atoms): 88 to 183 s each on 16 vCPUs (Intel Xeon).", "RPBE single point on a slab, with a search for lower electronic states, 2 runs (162 to 201 atoms): 68 to 221 s each on 16 vCPUs (AMD EPYC, Intel Xeon).", "rev-vdW-DF2 force constants of an adsorbate by finite differences in the DFT code, 7 runs (201 atoms): 1,718 to 4,199 s each on 16 vCPUs (AMD EPYC, Intel Xeon)."]}